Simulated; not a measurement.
{"formula": "ZnO", "space_group": "P6_3mc", "property": "a dopant's or impurity's charge states, levels and formation energy", "of": {"defect": "interstitial Pd"}, "series": ["Guests between the atoms in ZnO (P6_3mc)", "Pd between the atoms in different crystals"], "results": {"r²SCAN": {"method": {"name": "r²SCAN supercell at one k-point, searched from several starting structures in PBEsol, corrected for its size, and set against HSE06's band edges, with the energies of the states that are stable or nearly so from a larger supercell of 140 atoms", "program": "VASP 6.6.1 for the supercells and the alignment of the band edges, and our DFT code for the host's permittivities, gap in HSE06 and competing phases, with our own scripts for the search, the relaxations and the size correction", "known_error": "As it's run here, against 10 measured levels of interstitials (all in Si or Ge), this method was 0.08 eV off on average, or 7% of the gap (18% at worst), where guessing mid-gap is 27% off. Any that it didn't find in the gap (2) count as at its edge. That passed our mark. As it's run here, against 33 measured levels of 4d and 5d metals on a site (21 in Si or Ge), this method was 0.18 eV off on average, or 14% of the gap (35% at worst), and mostly too high, where guessing mid-gap is 26% off. Any that it didn't find in the gap (5) count as at its edge. That passed our mark. The tests of the method as it's run here weren't blind: the calculation, and our rules for which values count, were refined after results on those cases had been seen, though nothing was fitted to them. Formation energies were checked only for 8 interstitial 3d metals in Si, and were 0.43 eV (16%) from measured ones on average, and mostly too low.", "formation_energies": "They are VASP's, all lowered by 0.17 eV, which is our DFT code's difference from it on single points at a charge of +1, each with its own elements. That is because VASP's PAW files here are lighter."}, "values": {"host_band_gap_in_HSE06_eV": 2.54, "stable_charges": [3, 2, 1, 0], "further_charges_may_be_stable": true, "transition_levels": [{"charges": "+3/+2", "above_valence_band_eV": 0.19, "below_conduction_band_eV": 2.35}, {"charges": "+2/+1", "above_valence_band_eV": 0.95, "below_conduction_band_eV": 1.6}, {"charges": "+1/0", "above_valence_band_eV": 1.64, "below_conduction_band_eV": 0.91}], "formation_energy_with_fermi_level_at_valence_band_top_eV": {"+4": 1.54, "+3": 1.15, "+2": 1.35, "+1": 2.29, "0": 3.93}, "formation_energy_with_fermi_level_in_mid_gap_eV": 3.57, "growth_for_these_energies": {"favours_the_defect": "most", "chemical_potentials_from_elements_at_0_K_eV": {"Pd": 0.0}, "in_equilibrium_with": ["elemental Pd"]}, "unpaired_electrons": {"+3": 1, "+2": null, "+1": 1, "0": 0}, "capture_of_a_carrier": {"charge_before": 2, "captures": "electron", "zero_phonon_line_eV": 1.6, "relaxation_energy_eV": 1.38, "mean_phonon_energy_meV": null, "huang_rhys_factor": null, "classical_barrier_to_nonradiative_capture_eV": null, "emission_peak_if_radiative_eV": null, "emission_width_at_300_K_eV": null}}, "bader_charges": {"method": "Bader's partition of r²SCAN's density in our DFT code, on VASP's structures and spins, in units of e. They are usually much smaller than formal charges.", "by_the_cell's_charge": {"+3": {"guest": 1.02, "nearest_neighbours": [{"element": "Zn", "count": 1, "mean_charge": 1.28, "in_the_perfect_crystal": 1.29}, {"element": "O", "count": 6, "mean_charge": -1.17, "in_the_perfect_crystal": -1.29}]}, "+2": {"guest": 0.8, "nearest_neighbours": [{"element": "Zn", "count": 3, "mean_charge": 1.27, "in_the_perfect_crystal": 1.29}, {"element": "O", "count": 5, "mean_charge": -1.21, "in_the_perfect_crystal": -1.29}]}, "+1": {"guest": 0.37, "nearest_neighbours": [{"element": "Zn", "count": 1, "mean_charge": 1.2, "in_the_perfect_crystal": 1.29}, {"element": "O", "count": 2, "mean_charge": -1.2, "in_the_perfect_crystal": -1.29}]}, "0": {"guest": 0.0, "nearest_neighbours": [{"element": "Zn", "count": 2, "mean_charge": 1.21, "in_the_perfect_crystal": 1.29}, {"element": "O", "count": 2, "mean_charge": -1.22, "in_the_perfect_crystal": -1.29}]}}}, "second_code": {"method": "Our DFT code repeated the stable states in r²SCAN as single points on VASP's structures and spins, with its own PAW files and its own energies of the elements. It then searched each for a lower electronic state, with the spin free and the atoms held. The structures, the band edges, any change in a larger supercell and any hydrogen-like estimate are taken from the first calculation, so those aren't checked.", "levels_above_valence_band": {"(+3/+2)": {"VASP_eV": 0.19, "difference_as_percent_of_the_gap": 1.1}, "(+2/+1)": {"VASP_eV": 0.95, "dft_eV": 0.99, "difference_as_percent_of_the_gap": 1.8}, "(+1/0)": {"VASP_eV": 1.64, "dft_eV": 1.67, "difference_as_percent_of_the_gap": 1.4}}, "formation_energy_from_the_elements_in_mid_gap": {"VASP_eV": 3.73, "dft_eV": 3.57, "difference_as_percent": -4.5}, "search_by_charge": {"+3": "It found no state more than 0.05 eV lower.", "+2": "It found no state more than 0.05 eV lower.", "+1": "It found no state more than 0.05 eV lower.", "0": "It found no state more than 0.05 eV lower."}}, "g0w0": {"method": "Our DFT code ran G₀W₀ from r²SCAN, without spin–orbit coupling, on the host's own cell, with a k-mesh of 5×5×3, and on the defect's closed shells, with the supercell's 72 sites and one k-point. A closed shell's quasiparticle gives the level with the atoms held, and our own code corrects that for the cell's size, taking its charge as a point. VASP's energy of the relaxation that follows is added where an electron leaves, and subtracted where one arrives. A level that takes several electrons at once is the mean of its steps. These levels weren't converged in the cell's size or checked against measurements, and a d or f level can depend strongly on the functional from which G₀W₀ starts.", "host's_gap_eV": 3.06, "levels": {"(+1/0)": {"r²SCAN's_level_as_percent_of_HSE06's_gap": 64, "G₀W₀'s_level_above_its_valence_band_eV": 2.06, "as_percent_of_its_gap": 67, "steps": [{"from_charge": 0, "to_charge": 1, "G₀W₀'s_level_with_the_atoms_held_eV": 1.48, "r²SCAN's_relaxation_energy_eV": 0.56, "change_in_a_larger_supercell_eV": 0.02}]}}}}, "HSE06": {"method": {"name": "HSE06 supercell at one k-point, with the atoms relaxed from where r²SCAN left them after a search in PBEsol, and corrected for its size, with r²SCAN's changes of energy in a larger supercell of 140 atoms", "program": "Our DFT code, after the semilocal runs in VASP 6.6.1, with our own scripts for the search, the relaxations and the size correction", "known_error": "As it's run here, against 9 measured levels of interstitials (all in Si or Ge), this method was 0.13 eV off on average, or 12% of the gap (28% at worst), where guessing mid-gap is 26% off. Any that it didn't find in the gap (2) count as at its edge. That missed our pass mark, since it lacked over a fifth of the levels. It gave no value for 1 more. As it's run here, against 33 measured levels of 4d and 5d metals on a site (21 in Si or Ge), this method was 0.12 eV off on average, or 10% of the gap (32% at worst), and mostly too high, where guessing mid-gap is 26% off. Any that it didn't find in the gap (6) count as at its edge. That passed our mark. The tests of the method as it's run here weren't blind: the calculation, and our rules for which values count, were refined after results on those cases had been seen, though nothing was fitted to them."}, "values": {"host_band_gap_eV": 2.54, "stable_charges": [2, 1, 0], "further_charges_may_be_stable": true, "transition_levels": [{"charges": "+2/+1", "above_valence_band_eV": 0.88, "below_conduction_band_eV": 1.66}, {"charges": "+1/0", "above_valence_band_eV": 1.73, "below_conduction_band_eV": 0.81}], "capture_of_a_carrier": {"charge_before": 2, "captures": "electron", "zero_phonon_line_eV": 1.66, "relaxation_energy_eV": 1.48, "mean_phonon_energy_meV": 44, "huang_rhys_factor": null, "classical_barrier_to_nonradiative_capture_eV": 0.01, "emission_peak_if_radiative_eV": null, "emission_width_at_300_K_eV": null}}}, "DD-RSH-CAM": {"method": {"name": "DD-RSH-CAM supercell at one k-point, with the atoms relaxed from where r²SCAN left them after a search in PBEsol, and corrected for its size, with r²SCAN's changes of energy in a larger supercell of 140 atoms", "program": "Our DFT code, after the semilocal runs in VASP 6.6.1, with our own scripts for the search, the relaxations and the size correction", "known_error": "As it's run here, against 9 measured levels of interstitials (all in Si or Ge), this method was 0.23 eV off on average, or 20% of the gap (54% at worst), and mostly too high, where guessing mid-gap is 26% off. Any that it didn't find in the gap (2) count as at its edge. That missed our pass mark, since it lacked over a fifth of the levels. It gave no value for 1 more. As it's run here, against 31 measured levels of 4d and 5d metals on a site (21 in Si or Ge), this method was 0.17 eV off on average, or 13% of the gap (32% at worst), and mostly too high, where guessing mid-gap is 25% off. Any that it didn't find in the gap (6) count as at its edge. That passed our mark. It gave no value for 2 more. The tests of the method as it's run here weren't blind: the calculation, and our rules for which values count, were refined after results on those cases had been seen, though nothing was fitted to them."}, "values": {"host_band_gap_eV": 3.94, "stable_charges": [4, 3, 2, 1, 0], "further_charges_may_be_stable": true, "transition_levels": [{"charges": "+4/+3", "above_valence_band_eV": 0.28, "below_conduction_band_eV": 3.66}, {"charges": "+3/+2", "above_valence_band_eV": 0.57, "below_conduction_band_eV": 3.37}, {"charges": "+2/+1", "below_conduction_band_eV": 1.94}, {"charges": "+1/0", "above_valence_band_eV": 2.95, "below_conduction_band_eV": 1.0}]}}}, "formation_energy_from_the_elements_in_mid_gap": {"about": "The guest comes from its element at 0 K, and any atom that it replaces returns to its own, so no compound limits their chemical potentials. The Fermi level is in the middle of HSE06's gap, and each method has its own lowest charge there. The elements have r²SCAN's structures and magnetic orders in each method, but for weak moments and moves worth under 0.05 eV, and any change that r²SCAN found in a larger supercell is added in each. Unless it's noted otherwise, the r²SCAN and rev-vdW-DF2 values are VASP's, shifted by our DFT code's difference from it on single points in r²SCAN. The HSE06 value comes from the same code and supercells as its levels, with no dispersion forces. The rev-vdW-DF2 value comes from single points in VASP on r²SCAN's structures and spins, at each charge within 0.5 eV of the lowest in r²SCAN. HSE06's and rev-vdW-DF2's formation energies haven't been checked against measurements. HSE06's value rests on elemental Pd, and a hybrid is poorly suited to a metal with partly filled d bands.", "r²SCAN": {"program": "VASP, shifted towards our DFT code", "charge": 1, "energy_eV": 3.57}, "HSE06": {"program": "our DFT code", "charge": 1, "energy_eV": 3.6, "by_charge_with_fermi_level_at_valence_band_top_eV": {"+2": 1.45, "+1": 2.33, "0": 4.07}}, "rev-vdW-DF2": {"program": "VASP, shifted towards our DFT code", "charge": 1, "energy_eV": 3.83}, "agreement": {"on_the_sign": "they agree", "spread_eV": 0.26, "spread_as_percent_of_the_mean_size": 7}}, "explaining_quantities": {"about": "These are for the first supercell, and the charges that came out stable, except those whose energy is only an estimate. Each functional relaxes from the last one's structure, and stops once it's predicted to gain under 8 meV more (16 in r²SCAN, after its first step), so distances may be a few hundredths of an Å off its own minimum, or still the last one's. One k-point can split bonds that should be equal, by as much as 6% for a soft centre in a narrow gap, and so a splitting of that size doesn't show a real distortion. A guest's move off its site may be false too. Orbitals are Kohn–Sham ones at the supercell's one k-point, which misses the band edges, and count from that functional's own valence-band top with no correction for the cell's charge, so they aren't transition levels. The nearest atoms needn't all be bonded.", "host_band_edges_on_r²SCAN's_structure_with_the_mean_potentials_aligned": {"r²SCAN": {"valence_band_top_eV": 0.0, "conduction_band_bottom_eV": 1.23}, "HSE06": {"valence_band_top_eV": -0.91, "conduction_band_bottom_eV": 1.63}}, "host_static_permittivity_in_r²SCAN_principal_values": [8.8, 8.8, 9.7], "r²SCAN": {"moments_and_shares": "within VASP's atomic spheres", "by_charge": {"+3": {"nearest_atoms_Å": {"O": [2.02, 2.09, 2.14, 2.21, 2.29, 2.43], "Zn": [2.45, 2.48, 2.52]}, "largest_move_of_a_host_atom_Å": 0.88, "the_cell's_moment_μB": 1, "moment_on_the_guest_μB": 0.54, "highest_filled_orbital": {"eV": -0.19, "percent_on_the_guest": 1}, "lowest_empty_orbital": {"eV": 0.51, "percent_on_the_guest": 54}}, "+2": {"is_settled": false, "nearest_atoms_Å": {"O": [2.11, 2.26, 2.26, 2.29, 2.31, 2.63], "Zn": [2.48, 2.48, 2.49]}, "largest_move_of_a_host_atom_Å": 0.95, "the_cell's_moment_μB": 2, "moment_on_the_guest_μB": 1.17, "highest_filled_orbital": {"eV": -0.14, "percent_on_the_guest": 18}, "lowest_empty_orbital": {"eV": 1.17, "percent_on_the_guest": 64}}, "+1": {"nearest_atoms_Å": {"O": [1.99, 2.08], "Zn": [2.35, 2.48]}, "largest_move_of_a_host_atom_Å": 1.17, "the_cell's_moment_μB": 1, "moment_on_the_guest_μB": 0.57, "highest_filled_orbital": {"eV": 0.25, "percent_on_the_guest": 45}, "lowest_empty_orbital": {"eV": 0.97, "percent_on_the_guest": 55}}, "0": {"nearest_atoms_Å": {"O": [2.02, 2.09], "Zn": [2.32, 2.45]}, "largest_move_of_a_host_atom_Å": 1.13, "the_cell's_moment_μB": 0, "highest_filled_orbital": {"eV": 0.79, "percent_on_the_guest": 53}, "lowest_empty_orbital": {"eV": 2.28, "percent_on_the_guest": 12}}}}, "HSE06": {"moments_and_shares": "Hirshfeld's and Voronoi's, in our DFT code", "by_charge": {"+2": {"nearest_atoms_Å": {"O": [2.1, 2.24, 2.24, 2.27, 2.28, 2.59], "Zn": [2.47, 2.47, 2.49]}, "largest_move_of_a_host_atom_Å": 0.95, "the_cell's_moment_μB": 2, "moment_on_the_guest_μB": 1.24, "highest_filled_orbital": {"eV": -0.14, "percent_on_the_guest": 21}, "lowest_empty_orbital": {"eV": 2.63, "percent_on_the_guest": 56}}, "+1": {"nearest_atoms_Å": {"O": [1.98, 2.05], "Zn": [2.37, 2.46]}, "largest_move_of_a_host_atom_Å": 1.18, "the_cell's_moment_μB": 1, "moment_on_the_guest_μB": 0.65, "highest_filled_orbital": {"eV": 0.5, "percent_on_the_guest": 41}, "lowest_empty_orbital": {"eV": 2.47, "percent_on_the_guest": 47}}, "0": {"nearest_atoms_Å": {"O": [2.0, 2.06], "Zn": [2.32, 2.44]}, "largest_move_of_a_host_atom_Å": 1.13, "the_cell's_moment_μB": 0, "highest_filled_orbital": {"eV": 1.32, "percent_on_the_guest": 50}, "lowest_empty_orbital": {"eV": 3.56, "percent_on_the_guest": 6}}}}, "DD-RSH-CAM": {"moments_and_shares": "Hirshfeld's and Voronoi's, in our DFT code", "by_charge": {"+4": {"nearest_atoms_Å": {"O": [1.95, 1.98, 1.98, 2.05, 2.06, 2.13]}, "largest_move_of_a_host_atom_Å": 0.96, "the_cell's_moment_μB": 0, "highest_filled_orbital": {"eV": -0.28, "percent_on_the_guest": 0}, "lowest_empty_orbital": {"eV": 3.64, "percent_on_the_guest": 43}}, "+3": {"nearest_atoms_Å": {"O": [1.97, 2.02, 2.1, 2.17, 2.25, 2.37], "Zn": [2.46, 2.46]}, "largest_move_of_a_host_atom_Å": 0.91, "the_cell's_moment_μB": 1, "moment_on_the_guest_μB": 0.63, "highest_filled_orbital": {"eV": -0.25, "percent_on_the_guest": 2}, "lowest_empty_orbital": {"eV": 3.61, "percent_on_the_guest": 46}}, "+2": {"nearest_atoms_Å": {"O": [2.1, 2.23, 2.23, 2.26, 2.27, 2.56], "Zn": [2.46, 2.46, 2.51]}, "largest_move_of_a_host_atom_Å": 0.96, "the_cell's_moment_μB": 2, "moment_on_the_guest_μB": 1.35, "highest_filled_orbital": {"eV": -0.21, "percent_on_the_guest": 12}, "lowest_empty_orbital": {"eV": 4.54, "percent_on_the_guest": 40}}, "+1": {"nearest_atoms_Å": {"O": [1.98, 2.07], "Zn": [2.38, 2.44]}, "largest_move_of_a_host_atom_Å": 1.18, "the_cell's_moment_μB": 1, "moment_on_the_guest_μB": 0.74, "highest_filled_orbital": {"eV": 0.59, "percent_on_the_guest": 41}, "lowest_empty_orbital": {"eV": 4.11, "percent_on_the_guest": 39}}, "0": {"nearest_atoms_Å": {"O": [2.0, 2.05], "Zn": [2.3, 2.41]}, "largest_move_of_a_host_atom_Å": 1.12, "the_cell's_moment_μB": 0, "highest_filled_orbital": {"eV": 1.9, "percent_on_the_guest": 54}, "lowest_empty_orbital": {"eV": 4.97, "percent_on_the_guest": 5}}}}}, "structure": {"host": {"relaxed_in": "r²SCAN", "relaxed_by": "our DFT code", "cell": {"a": 3.235, "c": 5.212}, "sites": [["Zn", "2b", "1/3", "2/3", 0], ["O", "2b", "1/3", "2/3", 0.3796]], "starting_structure": "a measured one from the Crystallography Open Database"}, "defect_in_r²SCAN": {"supercell_vectors_Å": [[9.706, 0.0, 0.0], [4.853, 8.406, 0.0], [0.0, 0.0, 10.423]], "the_16_nearest_atoms_from_the_guest_by_charge_Å": {"+3": [["O", -1.37, -0.77, 1.28], ["O", 1.57, -0.82, 1.1], ["O", -1.4, 0.94, -1.32], ["O", 1.56, 0.9, -1.29], ["O", 0.09, 1.98, 1.16], ["O", 0.18, -1.89, -1.51], ["Zn", 0.13, 2.29, -0.87], ["Zn", 1.95, -1.08, -1.09], ["Zn", -1.57, -1.04, -1.68], ["Zn", -1.59, 1.12, 2.0], ["Zn", 0.1, -1.96, 2.01], ["Zn", 1.78, 1.08, 1.89], ["Zn", -3.13, 1.89, -0.79], ["O", -3.12, 1.94, 1.17], ["Zn", 0.12, -3.77, -0.8], ["O", 0.1, -3.68, 1.16]], "+2, not settled": [["O", -1.32, -0.76, 1.47], ["O", 0.23, 1.97, 1.09], ["O", 1.82, -0.79, 1.08], ["O", 0.31, -1.68, -1.53], ["O", -1.3, 1.13, -1.54], ["Zn", 0.35, 2.25, -1.0], ["Zn", 2.12, -0.82, -1.0], ["Zn", -1.49, -0.83, -1.81], ["O", 1.89, 1.09, -1.47], ["Zn", -1.47, 1.17, 1.96], ["Zn", 0.28, -1.86, 1.96], ["Zn", 1.94, 1.12, 1.78], ["Zn", 0.28, -3.56, -0.87], ["Zn", -2.95, 2.04, -0.86], ["O", 0.26, -3.58, 1.1], ["O", -2.97, 2.02, 1.11]], "+1": [["O", 0.67, 0.41, 1.83], ["O", -0.97, -0.53, -1.75], ["Zn", 1.01, 0.62, -2.03], ["Zn", -1.19, -0.64, 2.08], ["Zn", -0.94, -2.38, -0.94], ["Zn", -2.55, 0.42, -0.93], ["O", -0.98, -2.34, 1.08], ["O", -2.56, 0.39, 1.09], ["Zn", 2.36, -0.55, 1.81], ["Zn", 0.67, 2.36, 1.8], ["O", 2.46, -0.57, -1.77], ["O", 0.7, 2.47, -1.76], ["Zn", 2.28, -2.34, -0.92], ["O", 2.28, -2.35, 1.06], ["Zn", -0.92, 3.21, -0.92], ["O", -0.93, 3.2, 1.06]], "0": [["O", -0.61, 0.36, 1.89], ["O", 0.92, -0.53, -1.81], ["Zn", -0.99, 0.58, -2.01], ["Zn", 1.23, -0.71, 1.99], ["Zn", 0.91, -2.35, -0.89], ["Zn", 2.49, 0.39, -0.9], ["O", 2.67, 0.34, 1.11], ["O", 1.04, -2.48, 1.12], ["Zn", -2.29, -0.6, 1.75], ["Zn", -0.63, 2.29, 1.75], ["O", -2.51, -0.59, -1.83], ["O", -0.74, 2.49, -1.84], ["Zn", -2.27, -2.33, -0.95], ["Zn", 0.88, 3.15, -0.95], ["O", -2.26, -2.42, 1.03], ["O", 0.97, 3.17, 1.03]]}}}, "notes": {"on all the methods": ["Charges from +4 to 0 were calculated, in a supercell of 72 atoms whose images lie 9.7 Å apart. There, at one mean-value k-point, away from Γ, VASP relaxed 86 defect structures with PBEsol, and then, with r²SCAN, the best at each charge that the defect held. A relaxation stops, often at its first step in the second functional, once it is predicted to gain under 4 meV more in the first or 8 meV in the second (16 after its first step), and that gain is counted. One that runs out of steps may have up to 50 meV left. The size correction (after Kumagai and Oba) uses a static permittivity of 8.8 to 9.7 by axis. Of the structures in PBEsol, 60 began from random places, at charges of +4, +3, +2, +1 and 0, and 20 of these came to no usable end. Where PBEsol left other forms near the best there, the lowest few were relaxed in r²SCAN too. Last, six in PBEsol began from the best structure of a nearby charge. That stage, with its finds carried to nearby charges, lowered the first supercell's own state by 0.18 eV at +1 and 0.19 eV at 0.", "Only its likeliest places and some random ones were calculated, so a lower one may have been missed.", "A guest that takes a host atom's site, and leaves that atom between the others, can count as this defect too, but the search often misses such forms. The values aren't compared with those of the two as separate defects, which may cost less.", "Only the nearest neighbours are listed, so longer bonds may be left out.", "Every value leaves out spin–orbit coupling, which in r²SCAN narrows the host's gap by 0.02 eV (2%).", "The host was relaxed with its symmetry kept. On a coarser k-mesh that both codes took, VASP's gap with the supercell's PAW files differs from our DFT code's in HSE06 by −0.058 eV (−2.3%), and in DD-RSH-CAM by −0.083 eV (−2.1%). The conduction-band bottom is set by our DFT code's gap, so depths below it from VASP's cells would change by as much against VASP's own.", "DD-RSH-CAM's share of exact exchange comes from the electronic permittivity in r²SCAN, and wasn't made self-consistent. Fitted to the screening in the random-phase approximation on r²SCAN's bands, its inverse range is 1.40 Å⁻¹.", "The search can still miss a lower structure. In 91 settled defects of a random sample, twelve further random starting structures at each charge that they held lowered the least energy at some Fermi level by over 0.1 eV in 11, in r²SCAN's first supercell. The median of those falls was 0.4 eV (17% of the gap), and the largest 1.9 eV. Counting unstable charges too, 27 of 424 states fell by over 0.1 eV. This record's values include no such further random structures.", "At a charge of +1 and 0, the stage with random starts replaced the search's earlier state, for a gain of under 0.5 eV. That earlier state didn't go on to any larger supercell or hybrid, where it could be the lower. ", "To scale any error here, 0.1 eV is 3.9% of this crystal's gap in HSE06. The tests and other runs of ours that the methods' notes cite mostly used earlier builds of the programs."], "on r²SCAN": ["Aligned by the mean electrostatic potential, HSE06's valence-band top lies 0.92 eV below r²SCAN's, and its conduction-band bottom 0.40 eV above r²SCAN's, whose gap is 1.23 eV with the supercell's settings. Unless it is said below, a deep level stays put while those edges move, so its depth changes by that edge's shift.", "With r²SCAN, VASP also relaxed the states that are stable or nearly so in a larger supercell, of 140 atoms whose images lie 12.4 Å apart, and corrected them likewise. That changed their energies by −0.14 eV at +3, −0.07 eV at +2, +0.08 eV at +1 and +0.10 eV at 0. The results include those changes, while the structures and the relaxation that follows a capture are the first cell's. Any other charge takes the change of the nearest one that was repeated. Counting from the valence-band top, the first cell alone gave (+3/+2) at 0.13 eV; (+2/+1) at 0.80 eV; (+1/0) at 1.61 eV. A still larger cell might move (+2/+1) by up to as much again, either way.", "At a charge of +2, with two unpaired electrons and 59% of the atoms' spin on one Pd, it has 5 O at 2.11 to 2.31 Å and 3 Zn at 2.48 Å, and one Zn atom has moved 0.9 Å away from it. At a charge of +1, with one unpaired electron and 61% of the atoms' spin on one Pd, it has 2 O at 1.99 to 2.08 Å and 1 Zn at 2.35 Å, and one Zn atom has moved 1.2 Å away from it. At a charge of +3, with one unpaired electron and 54% of the atoms' spin on one Pd, it has 6 O at 2.02 to 2.43 Å and 1 Zn at 2.45 Å, and one Zn atom has moved 0.9 Å away from it. At a charge of 0, it has 2 O at 2.02 to 2.09 Å and 2 Zn at 2.32 to 2.45 Å, and one Zn atom has moved 1.1 Å away from it.", "At a charge of +2 the defect can capture an electron from the conduction-band bottom, which frees 1.60 eV. The atoms then move, by 14.9 amu^½ Å in mass-weighted distance, and give 1.38 eV to phonons, so the emission peaks at 0.22 eV. Of that relaxation, 0.22 eV is the correction for the cell's size, mostly for the ions' polarisation beyond it. The motion and its forces are only those within the cell. Any error in HSE06's gap passes into these energies. So this capture's relaxation probably includes a step from one well to another, which one pair of parabolas doesn't describe, and no phonon energy, Huang–Rhys factor, barrier or width is given. This isn't the light of a transition within Pd's own d or f shells, which wasn't calculated. By these energies so much of what the capture frees goes to phonons that it would hardly give light, so its peak is only for information. In our tests of an earlier version of this method in GaN, emission peaks were 0.15 to 0.9 eV too low, or 4 to 26% of its gap.", "Where Pd has a partly filled d or f shell, its levels are less sure, since r²SCAN misplaces such a shell. The spin isn't settled, since in the first supercell, with no unpaired electrons the charge of +2 lies only about 0.07 eV higher than with two. No run was made at a negative charge, since the search stops where PBEsol shows no level of the defect's own for more electrons, so such a state isn't ruled out. That near the valence-band top, and at so high a charge, (+3/+2) may not lie in the gap at all, given the error of the correction for the cell's size.", "At a charge of +4, where it isn't stable, the last carriers may be the band's own, which only so small a cell holds near the defect. The size correction reaches 4.2 eV in the first supercell, so the energy at a charge of +4 and +3 is less sure. The level (+3/+2) lies inside r²SCAN's own valence band, and would leave the gap if it moved with that edge to HSE06's. HSE06 often makes so wide a gap too narrow, by a few tenths of an eV or, in the widest, by over 2 eV, so levels may lie further from one edge or both than is given, and one just inside the true gap may be missed. The edges' error also passes into the formation energies of charged states, and of those with a shallow or localised carrier.", "The chemical potentials rest on energies at 0 K in r²SCAN, by our DFT code, of the elements, the host and any competing phases, each relaxed within its symmetry and searched for lower magnetic states in small cells. Those phases were picked from lists of known and predicted crystals by earlier calculations and learned potentials' estimates, so one may have been missed. Unmeasured cells that seem to be only the host with a little of the guest weren't counted."], "on HSE06": ["Our DFT code then relaxed the perfect cell and six of the defect's structures in HSE06, on the same lattice. The perfect cell's atoms moved by up to 0.01 Å, which gained 0.00 eV, and the defect's structures were given the same moves beforehand. The valence-band top and the gap of 2.54 eV are HSE06's by our DFT code for the crystal's own cell, whose atoms were relaxed likewise, but on a k-mesh and with its symmetry kept. That hardly changed the gap.", "At each structure's end our DFT code searched for a lower electronic state, with the net spin free. The atoms were held in that search, so it can miss a state that is lower only once they have moved. For the states that count it found none more than 0.03 eV lower.", "With r²SCAN, VASP also relaxed the states that are stable or nearly so in a larger supercell, of 140 atoms whose images lie 12.4 Å apart, and corrected them likewise. That changed their energies by −0.14 eV at +3, −0.07 eV at +2, +0.08 eV at +1 and +0.10 eV at 0. HSE06 wasn't run in that cell, and its energies at those charges are given the same changes. A still larger cell might move a level by up to as much again, either way. Any other charge takes the change of the nearest one that was repeated.", "As the Fermi level rises through the gap, the defect's charge goes from +2 to +1, then 0. (+2/+1) lies 0.88 eV above the valence-band top and 1.66 eV below the conduction-band bottom. (+1/0) lies 1.73 eV above the valence-band top and 0.81 eV below the conduction-band bottom. No negative state was found to be stable in the gap.", "Counting from the valence-band top, the study from r²SCAN's energies, in the same gap, has (+3/+2) at 0.19 eV; (+2/+1) at 0.95 eV; (+1/0) at 1.64 eV.", "At a charge of +2, with two unpaired electrons and 61% of the atoms' spin on one Pd, it has 5 O at 2.10 to 2.28 Å and 3 Zn at 2.48 Å, and one Zn atom has moved 1.0 Å away from it. At a charge of +1, with one unpaired electron and 64% of the atoms' spin on one Pd, it has 2 O at 1.98 to 2.05 Å and 1 Zn at 2.37 Å, and one Zn atom has moved 1.2 Å away from it. At a charge of 0, it has 2 O at 2.00 to 2.06 Å and 2 Zn at 2.32 to 2.44 Å, and one Zn atom has moved 1.1 Å away from it.", "The defect's own relaxation in HSE06 gained 0.14 eV at +4, 0.07 eV at +3, 0.03 eV at +2, 0.04 eV at +1 and 0.03 eV at 0.", "At a charge of +2 the defect can capture an electron from the conduction-band bottom, which frees 1.66 eV. The atoms then move, by 15.1 amu^½ Å in mass-weighted distance, and give 1.48 eV to phonons, so the emission peaks at 0.18 eV. Of that relaxation, 0.24 eV is the correction for the cell's size, mostly for the ions' polarisation beyond it. The motion and its forces are only those within the cell. By the forces that set off that motion, the phonons' mean energy is 44 meV. That makes the band 0.60 eV wide at half its height in the cold, and 0.72 eV at 300 K. The two states' parabolas cross 0.01 eV up, which is the classical barrier to capture without light. Any error in HSE06's gap passes into these energies. Stiff modes rule the phonons' mean energy, and far softer ones the atoms' motion, so that Huang–Rhys factor can't be trusted. This isn't the light of a transition within Pd's own d or f shells, which wasn't calculated. By these energies so much of what the capture frees goes to phonons that it would hardly give light, so its peak and width are only for information. This hybrid's light, as it's calculated here, wasn't checked against measurement.", "Where Pd has a partly filled d or f shell, its levels are less sure, since its starting structures and spins come from semilocal functionals, and a hybrid too can misplace such a shell. No run was made at a negative charge, since the search stops where PBEsol shows no level of the defect's own for more electrons, so such a state isn't ruled out.", "HSE06 often makes so wide a gap too narrow, by a few tenths of an eV or, in the widest, by over 2 eV, so levels may lie further from one edge or both than is given, and one just inside the true gap may be missed."], "on DD-RSH-CAM": ["Our DFT code then relaxed the perfect cell and six of the defect's structures in DD-RSH-CAM, on the same lattice. The perfect cell's atoms moved by up to 0.01 Å, which gained 0.01 eV, and the defect's structures were given the same moves beforehand. The valence-band top and the gap of 3.94 eV are DD-RSH-CAM's by our DFT code for the crystal's own cell, whose atoms were relaxed likewise, but on a k-mesh and with its symmetry kept. That hardly changed the gap. DD-RSH-CAM's share of exact exchange falls from 100% at short range to 23% at long range, which is the inverse of the crystal's electronic permittivity, and is half way between at 0.3 Å.", "At each structure's end our DFT code searched for a lower electronic state, with the net spin free. The atoms were held in that search, so it can miss a state that is lower only once they have moved. For the states that count it found none more than 0.03 eV lower.", "With r²SCAN, VASP also relaxed the states that are stable or nearly so in a larger supercell, of 140 atoms whose images lie 12.4 Å apart, and corrected them likewise. That changed their energies by −0.14 eV at +3, −0.07 eV at +2, +0.08 eV at +1 and +0.10 eV at 0. DD-RSH-CAM wasn't run in that cell, and its energies at those charges are given the same changes. A still larger cell might move a level by up to as much again, either way. Any other charge takes the change of the nearest one that was repeated.", "No negative state was found to be stable in the gap.", "Counting from the valence-band top, the study from r²SCAN's energies, in HSE06's gap of 2.5 eV, has (+3/+2) at 0.19 eV; (+2/+1) at 0.95 eV; (+1/0) at 1.64 eV. That puts (+3/+2) 2.35 eV, (+2/+1) 1.60 eV and (+1/0) 0.91 eV below HSE06's conduction-band bottom.", "At a charge of +2, with two unpaired electrons and 65% of the atoms' spin on one Pd, it has 6 O at 2.10 to 2.56 Å and 3 Zn at 2.46 to 2.51 Å, and one Zn atom has moved 1.0 Å away from it. At a charge of +3, with one unpaired electron and 61% of the atoms' spin on one Pd, it has 6 O at 1.97 to 2.37 Å, and one Zn atom has moved 0.9 Å away from it. At a charge of +1, with one unpaired electron and 74% of the atoms' spin on one Pd, it has 2 O at 1.98 to 2.07 Å and 1 Zn at 2.38 Å, and one Zn atom has moved 1.2 Å away from it. At a charge of +4, it has 6 O at 1.95 to 2.13 Å, and one Zn atom has moved 1.0 Å away from it. At a charge of 0, it has 2 O at 2.00 to 2.05 Å and 2 Zn at 2.30 to 2.41 Å, and one Zn atom has moved 1.1 Å away from it.", "The defect's own relaxation in DD-RSH-CAM gained 0.32 eV at +4, 0.18 eV at +3, 0.08 eV at +2, 0.11 eV at +1 and 0.07 eV at 0.", "Its luminescence isn't settled, since in one parabola the forces would account for under half of the relaxation within the cell (as where a bond forms or breaks, or more rarely where one k-point sets the two states' unlike orientations apart in energy). The atoms then move, by 15.2 amu^½ Å in mass-weighted distance. Any error in DD-RSH-CAM's gap passes into these energies.", "Where Pd has a partly filled d or f shell, its levels are less sure, since its starting structures and spins come from semilocal functionals, and a hybrid too can misplace such a shell. No run was made at a negative charge, since the search stops where PBEsol shows no level of the defect's own for more electrons, so such a state isn't ruled out. That near the valence-band top, and at so high a charge, (+4/+3) may not lie in the gap at all, given the error of the correction for the cell's size.", "In our tests on oxides of Zn, Cd or main-group metals, DD-RSH-CAM's gap was usually wider than the measured one, in nine of them by 0.7 eV on average. So this gap may be too wide, and levels may lie nearer one edge or both than is given."]}, "run_times": ["HSE06 single point, with a search for lower states, in our DFT code (72 atoms): 217 s on 8 vCPUs (AMD EPYC).", "HSE06 relaxation, with a search for lower states, in our DFT code, 2 runs (72 to 73 atoms): 137 to 1,486 s each on 8 vCPUs (AMD EPYC, Intel Xeon).", "HSE06 band edges of the host in our DFT code (4 atoms): 7 s on 16 vCPUs (AMD EPYC).", "HSE06 relaxation of the host's own cell in our DFT code (4 atoms): 24 s on 8 vCPUs (Intel Xeon).", "HSE06 band edges of the host in our DFT code (4 atoms): 31 s on 8 vCPUs (Intel Xeon).", "HSE06 relaxation, with a search for lower states, in our DFT code, 6 runs (73 atoms): 18 to 26 s each on one H200.", "DD-RSH-CAM single point, with a search for lower states, in our DFT code (72 atoms): 311 s on 8 vCPUs (AMD EPYC).", "DD-RSH-CAM relaxation, with a search for lower states, in our DFT code, 2 runs (72 to 73 atoms): 222 to 1,446 s each on 8 vCPUs (AMD EPYC, Intel Xeon).", "DD-RSH-CAM band edges of the host in our DFT code (4 atoms): 9 s on 16 vCPUs (AMD EPYC).", "DD-RSH-CAM relaxation of the host's own cell in our DFT code (4 atoms): 46 s on 8 vCPUs (Intel Xeon).", "DD-RSH-CAM band edges of the host in our DFT code (4 atoms): 44 s on 8 vCPUs (Intel Xeon).", "DD-RSH-CAM relaxation, with a search for lower states, in our DFT code, 4 runs (73 atoms): 29 to 59 s each on one H200.", "DD-RSH-CAM relaxation, with a search for lower states, in our DFT code, 2 runs (73 atoms): 34 to 38 s each on one H100.", "HSE06 single point, with a search for lower states, in our DFT code (73 atoms): 30 s on one H200.", "DD-RSH-CAM single point, with a search for lower states, in our DFT code (73 atoms): 47 s on one H100.", "HSE06 single point of a reference in our DFT code (1 atoms): 21 s on 8 vCPUs (AMD EPYC).", "r²SCAN single point, with a search for lower states, in our DFT code, 5 runs (72 to 73 atoms): 30 to 137 s each on 8 vCPUs (AMD EPYC).", "r²SCAN single point of a reference in our DFT code (1 atoms): 3 s on 8 vCPUs (AMD EPYC).", "G₀W₀ of the host in our DFT code (4 atoms): 5 s on 32 vCPUs (AMD EPYC).", "G₀W₀ of a doped supercell in our DFT code (73 atoms): 164 s on 16 vCPUs (AMD EPYC)."]}